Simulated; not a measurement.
{"formula": "Sr4InSi", "space_group": "C2/c", "property": "electric field gradients and quadrupole couplings", "method": {"name": "r²SCAN", "program": "dft", "known_error": "In our tests on 74 crystals, none a known magnet or with a U, 83 quadrupole couplings lay typically 10% from the measured ones, but small ones can be far off, and in four salts with nearly degenerate d orbitals Fe's Mössbauer splittings were mostly 1.6 to 3 times too large."}, "notes": ["The gradients are for atoms at rest. Vzz is the tensor's principal value of largest size. A coupling is the size of eQVzz/h, for the isotope's tabulated quadrupole moment Q (Stone, IAEA, INDC(NDS)-0833, 2021). A site's number counts its element's sites in the structure's order.", "Spin–orbit coupling is left out, which can move the gradients at and beside In. In our tests it moved some heavy elements' by next to nothing, and Bi's in Bi₂Se₃ by over half.", "The gradients are those of the magnetic state, whose order, uneven filling of the orbitals or slight distortion can give a site a gradient or an asymmetry that the structure's symmetry forbids. Where it makes a site's atoms differ, the largest is given. An NQR line leaves out the hyperfine field of that order, which would split it."], "caution": "Some of these results are doubtful; see the notes after them.", "values": {"sites": {"Sr1": {"Vzz_1e21_V_per_m2": 4.41, "asymmetry": 0.93, "isotope": "87Sr", "quadrupole_coupling_size_MHz": 32.5, "highest_NQR_line_MHz": 5.01}, "Sr2": {"Vzz_1e21_V_per_m2": -3.47, "asymmetry": 1.0, "isotope": "87Sr", "quadrupole_coupling_size_MHz": 25.6, "highest_NQR_line_MHz": 3.9}, "In": {"Vzz_1e21_V_per_m2": 8.82, "asymmetry": 0.9, "Vzz_axis": "at 65° to its shortest bond (to Sr)", "isotope": "115In", "quadrupole_coupling_size_MHz": 165, "highest_NQR_line_MHz": 25.6}, "Si": {"Vzz_1e21_V_per_m2": 6.4, "asymmetry": 0.17}}}, "structure": {"cell": {"a": 9.482, "b": 14.61, "c": 6.903, "beta": 105.87}, "sites": [["Sr", "8f", 0.1089, 0.1682, 0.0394], ["Sr", "8f", 0.2076, 0.429, 0.4072], ["In", "4e", 0, 0.6356, 0.25], ["Si", "4e", 0, 0.0011, 0.25]], "relaxed_in": "r²SCAN", "starting_structure": "a calculated one from the Alexandria database"}, "ground_state": {"method": "r²SCAN", "program": "dft", "energy_above_hull_meV_per_atom": 65, "magnetic_order": "ferromagnetic", "kind_of_order_is_decided_in_this_method": false}, "notes_on_the_results": {"notes": ["By Löwdin's projections, In's p orbital along the axis of Vzz holds 0.83 electrons, and the two across it 0.93 each on average. These counts move charge from anions to cations, so they compare only between sites with like neighbours, and to about 0.03 electron. In our tests an imbalance of under 0.2 electron followed the gradient poorly.", "At Sr1, Sr2 and Si, a coarser mesh of k-points may change the gradient by up to a quarter, or by 0.04 × 10²¹ V/m² where it is small.", "Where the asymmetry is near 1, Vzz's sign and axis say little.", "The remaining notes are on the crystal's structure and ground state.", "The magnetic order is undecided, since a rougher run with opposed spins, which are slight within the atomic spheres, ended near or below parallel spins and wasn't followed up. DFT often gives a metal weak moments that the real one lacks, so this one's may not be real."]}, "run_times": {"this_property": ["r²SCAN single point with electric field gradients, 2 runs (12 atoms, spin-polarised): 76 s (216 k-points) and 2.7 min (480 k-points) on 16 vCPUs (AMD EPYC).", "r²SCAN single point (12 atoms, 216 k-points, spin-polarised): 88 s on 16 vCPUs (AMD EPYC).", "Together these used 86 vCPU-minutes."]}}